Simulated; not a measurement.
{"formula": "YNbSi", "space_group": "P4/nmm", "property": "orbital make-up of the electronic states", "method": {"name": "r²SCAN, with Löwdin's projections of the states", "program": "our DFT code", "known_error": "In our tests on 61 crystals, our DFT code and VASP agreed within 0.05 eV on a centre and 1 point on a share nine times in ten, but another choice of orbitals often changes a share by 10 to 60% of itself, and typically moves a centre by 0.1 eV, or by 0.3 for an early metal's d and 0.7 for a metal's p."}, "notes": ["Our DFT code projects the states on free atoms' orbitals, made orthogonal by Löwdin's method, and our own script averages over energy, so counts and shares are approximate.", "A shell's centre is the mean energy of the middle 80% of its filled states, over all its element's atoms, and its marks are the means around their 10% and 90% points. Its count includes its share of the bonds, so a formally empty shell has one too.", "Energies are from the Fermi level, and states are counted down to −17 eV. A shell may have gaps between its marks, so its centre is a mean and needn't be a level. Weight in a distant band can pull a mark far out, and the centre too.", "Densities of states are of both spins, and are converged to about 5%, except beside narrow peaks and in dips. Those at the Fermi level are averaged over about 0.1 eV, so beside a steep edge they take in its tail.", "The rest of the states lies in shells that aren't named, such as most elements' outer s, or in no orbital, as between the atoms. Most metals' empty p shells aren't projected on, so their neighbours' counts and shares take in part of that weight.", "The d shell of Y is wide enough to take in part of the neighbours' states, so its weight in the filled states and at the Fermi level can be too high.", "The remaining notes are on the crystal's structure and ground state.", "r²SCAN can give a metal moments that are too large, or that the real one lacks, and can choose the wrong order."], "values": {"filled_shells": {"Y 4d": {"electrons_per_atom": 2.1, "centre_eV": -1.8, "lower_mark_eV": -5.7, "upper_mark_eV": -0.4}, "Nb 4d": {"electrons_per_atom": 4.3, "centre_eV": -1.91, "lower_mark_eV": -4.7, "upper_mark_eV": -0.6}, "Si 3p": {"electrons_per_atom": 3.1, "centre_eV": -2.48, "lower_mark_eV": -4.0, "upper_mark_eV": -0.9}}, "states_at_the_fermi_level_per_eV_per_atom": 0.35, "mean_states_per_eV_per_atom_in_ranges_from_the_fermi_level": {"−1.5 to 0 eV": 0.91, "−0.3 to 0 eV": 0.4, "0 to 0.3 eV": 0.38, "0 to 1.5 eV": 0.52}, "shares_at_the_fermi_level_percent": {"Nb 4d": 43, "Y 4d": 41, "Si 3p": 9, "the rest": 7}, "states_at_the_fermi_level_per_eV_per_atom_of_its_element": {"Y 4d": 0.43, "Nb 4d": 0.45, "Si 3p": 0.09}}, "structure": {"origin_choice": 2, "cell": {"a": 3.997, "c": 7.833}, "sites": [["Y", "2c", 0.25, 0.25, 0.3532], ["Nb", "2a", 0.75, 0.25, 0], ["Si", "2c", 0.25, 0.25, 0.7641]], "relaxed_in": "r²SCAN", "starting_structure": "a calculated one from the Open Quantum Materials Database"}, "ground_state": {"method": "r²SCAN", "program": "our DFT code", "energy_above_hull_meV_per_atom": 0, "magnetic_order": "ferromagnetic"}, "notes_on_the_results": {"notes": ["Within 1.5 eV of the Fermi level the density of states, per eV and atom and averaged over about 0.1 eV, is highest (1.38) at −1.20 eV. It stays above half of that from −1.48 to −0.33 eV. Within 1.5 eV of the Fermi level it is lowest (0.33) at +0.05 eV."]}, "run_times": {"this_property": ["Our DFT code, r²SCAN single point with density of states (6 atoms, 405 k-points, 2,601-point k-mesh for the density of states, spin-polarised): 19 s on 16 vCPUs (AMD EPYC)."]}}